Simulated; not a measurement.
{"property": "how strain changes a hop's barrier", "host": "hexagonal La2O3", "formula": "La2O3", "defect": "F on a site of O paired with a vacancy of O", "symbol": "F_O–v_O", "method": "Plane-wave PAW DFT, in a supercell of 120 sites with one k-point away from Γ, Gaussian smearing of 0.01 eV and no symmetry, at 0 K and without vibrations, dispersion or spin–orbit coupling. The starts are the lowest form and the highest saddle of the lowest path for long-range travel that a search with elastic bands had found in r²SCAN, without strain and with an older build. That path keeps the vacancy within 4.9 Å of the guest. r²SCAN relaxed the atoms to 0.005 eV/Å without strain, and to 0.01 at each strain of the series. The saddle, to twice those forces, came from a minimum-mode search that tested its curvature and order once but not its ends, and was mostly followed by relaxations across that mode and our own Newton steps along it. HSE06 and PBEsol each moved the atoms again, without strain. Each method has its own lattice and elastic constants, and its cutoff's middle is 570 eV in r²SCAN, 510 eV in HSE06 and 510 eV in PBEsol. Each relaxed cell was searched for lower electronic states. A strained one starts from the unstrained structure and magnetic order, so another form may come lower under strain. Dipoles come from the stress less the perfect supercell's, averaged over the defect's own symmetry. Charged formation energies have Kumagai and Oba's correction, with r²SCAN's static permittivity and its slope in the strain. Their dipoles take the band edge's own slope, in place of the program's estimated offset. A barrier is a plain difference of energies.", "known_error": "This kind missed its check against measurements. The main methods missed five measured migration volumes, all small, by 93% of their mean size on average. Only one was in a host with a gap, germanium, where r²SCAN has the right sign but over twice the size. No saddle's anisotropy was checked. A migration volume can depend on the supercell's size, mostly in oxides and Ge. In r²SCAN a larger supercell changed 13 of 77 migration volumes by over 10% and 0.5 Å³, with a median of 19% among those. Ten of them were among the 32 in oxides, and two among the five in Ge.", "definitions": "Strain and stress are positive in tension. The conventional cell's a lies along x and its b in the plane of x and y, and tensors are listed as xx, yy, zz, yz, xz and xy. The elastic dipole is minus the formation energy's slope in the strain, with the atoms' chemical potentials fixed. The relaxation volume is that energy's slope in the pressure, where 1 Å³ is 6.24 meV/GPa. It's the crystal's change of volume at a fixed number of sites. An atom's listed neighbours are only its nearest, and may leave out bonds that are over about a tenth longer. So these volumes and the series leave out the new site that a vacancy's atom may take elsewhere, which its formation volume and enthalpy would include. A charged defect's values depend on where its electrons go, and have the Fermi level tied to the valence band's top unless they name the conduction band. Where a strain splits either edge, dipoles and slopes take its mean. In this host two valleys of the valence band's top are nearly level, so its slope is a blend of theirs. The barrier is the saddle's energy over the lowest form's, which needn't lie beside it, and leaves out the defect's formation. The migration dipole is the saddle's less the mean over the lowest form's orientations, and a positive migration volume means that pressure raises the barrier. Under biaxial strain the crystal is a film on the named plane with a free face, and under uniaxial stress a bar along the named direction with free sides, both by linear elasticity. Slopes are for the printed orientation under each equivalent plane or direction. The series takes at each sign the one that lowers the energy most, as if the defect could turn, and does so for the form and the saddle separately, so it gives the easiest copy of this hop, which needn't be enough for long-range travel. The barrier's slopes hold only while a strain splits the lowest form's orientations by less than kT.", "notes": ["The guest and the vacancy have formal charges of one sign, so the pair may not stay together.", "Another saddle on the path lay within 0.15 eV of this one, and could become the highest under strain.", "Another form lay within 0.15 eV of the lowest, and could fall below it under strain.", "Another path's top lay within 0.15 eV of this saddle, and could come lower under strain.", "At the charge +3: In the search this pair lay above its separated parts at every Fermi level, so it isn't bound, and would last only while they can't move.", "This charge needn't be the stable one at a given Fermi level.", "Without strain, one such path runs only within one plane, or any equivalent one, and the search found none as low that spreads further.", "In r²SCAN the correction for the charge's images gives +4 Å³ of the relaxation volume of the lowest form, which is less sure for that.", "In r²SCAN the correction for the charge's images gives +4 Å³ of the relaxation volume of the saddle, which is less sure for that."], "host_crystal": {"space_group": "P-3m1", "a_b_c_Å": {"r²SCAN": [3.935, 3.935, 6.127], "HSE06": [3.919, 3.919, 6.139], "PBEsol": [3.906, 3.906, 6.041]}, "volume_per_atom_Å3": {"r²SCAN": 16.43, "HSE06": 16.33, "PBEsol": 15.97}, "bulk_modulus_GPa": {"r²SCAN": 116, "HSE06": 117, "PBEsol": 117}, "elastic_constants_in_r²SCAN_GPa": {"C11": 212, "C12": 127, "C13": 85, "C14": 31, "C24": -31, "C33": 134, "C44": 64, "C56": 31, "C66": 43}, "band_gap_eV": {"r²SCAN": 4.23, "HSE06": 5.28, "PBEsol": 3.77}, "gap_under_pressure_meV_per_GPa": {"r²SCAN": 1.8, "HSE06": 5.2, "PBEsol": 2.1}}, "lowest_form": {"charge": 3, "net_spin_μB": 0, "structure_in_r²SCAN": {"point_group_within_0.1_Å": "m", "in_words": "One F has 6 La at 2.69 to 2.84 Å and 6 O at 3.08 to 3.15 Å, and lies on a site of O, which in the perfect crystal has 6 neighbours at a mean 2.73 Å. A site of O, which in the perfect crystal has 4 neighbours at a mean 2.39 Å, is empty, with 3 La at 2.51 to 2.55 Å and 1 La at 2.72 Å from its middle. The host's other largest moves are O by 0.30 Å.", "nearest_atoms_Å": ["F 0.00 1.14 1.99", "La 2.08 0.06 -2.73", "La -2.08 0.06 -2.73", "La 0.00 -3.56 -2.77", "O -1.77 -0.08 -0.32", "O 1.77 -0.08 -0.32", "La 0.00 -1.24 0.73", "La -2.03 2.26 0.41", "La 0.00 3.49 3.52", "La 2.03 2.26 0.41", "La -2.05 -0.05 3.55", "La 2.05 -0.05 3.55", "O 0.00 0.92 -3.94", "O -1.92 2.23 4.13", "O 0.00 3.34 -0.17", "O 1.92 2.23 4.13", "O 0.00 -1.14 4.08"]}, "Bader_charges_and_volumes_in_r²SCAN": "F -0.86 e and 13.8 Å³; the perfect host's La +2.09 e and 18.8 Å³; the perfect host's O -1.39 e and 14.8 Å³", "elastic_dipole_eV": {"r²SCAN": [3.1, 3.1, 7.5, 0.0, 0.0, 0.0], "HSE06": [6.0, 6.0, 6.5, 0.0, 0.0, 0.0], "PBEsol": [6.2, 6.2, 5.2, 0.0, 0.0, 0.0]}, "relaxation_volume_Å3": {"r²SCAN": 8.2, "HSE06": 8.6, "PBEsol": 7.6}, "relaxation_volume_with_the_Fermi_level_at_the_conduction_band_Å3": {"r²SCAN": 9.1, "HSE06": 11.1, "PBEsol": 8.6}}, "saddle": {"charge": 3, "net_spin_μB": 0, "structure_in_r²SCAN": {"point_group_within_0.1_Å": "1", "in_words": "One F has 4 La at 2.49 to 2.58 Å and 2 O at 2.82 to 2.89 Å, and lies 0.24 Å from a site of O, which in the perfect crystal has 4 neighbours at a mean 2.39 Å. One O lies between the sites, with 3 La at 2.28 to 2.44 Å. A site of O, which in the perfect crystal has 4 neighbours at a mean 2.39 Å, is empty, with 3 La at 2.42 to 2.61 Å and 1 La at 2.79 Å from its middle. A site of O, which in the perfect crystal has 6 neighbours at a mean 2.73 Å, is empty, with 6 La at 2.79 to 2.89 Å from its middle. The host's other largest moves are La by 0.36 Å, O by 0.31 Å and La by 0.30 Å.", "nearest_atoms_Å": ["O -0.45 -0.29 -0.88", "F 1.37 0.02 2.10", "La 1.74 0.13 -0.39", "La -2.61 0.11 -0.23", "La -0.47 -3.29 -0.29", "La -0.47 -1.08 -3.20", "La -0.56 -1.04 3.26", "La 1.50 2.45 2.92", "O -0.47 -3.03 2.07", "La 3.56 -1.03 2.98", "O 3.51 -0.99 0.57", "La -0.45 3.65 -0.16", "La -2.60 2.47 -3.21", "La 1.66 2.50 -3.22", "O 1.47 2.35 0.39"]}, "Bader_charges_and_volumes_in_r²SCAN": "F -0.84 e and 14.1 Å³; O -1.39 e and 17.7 Å³", "elastic_dipole_eV": {"r²SCAN": [9.0, 5.6, 10.0, 1.6, -0.1, 0.1], "HSE06": [11.1, 8.0, 8.8, 1.7, -0.1, 0.1], "PBEsol": [12.1, 8.8, 7.8, 1.6, -0.2, 0.1]}, "relaxation_volume_Å3": {"r²SCAN": 12.5, "HSE06": 12.4, "PBEsol": 12.0}, "relaxation_volume_with_the_Fermi_level_at_the_conduction_band_Å3": {"r²SCAN": 13.3, "HSE06": 14.9, "PBEsol": 13.0}}, "hop": {"largest_moves_between_its_ends": "O by (0.0, -2.0, 1.9) Å, O by (0.3, -0.2, -1.1) Å and O by (-0.3, 0.1, 1.1) Å", "barrier_eV": {"r²SCAN": 0.67, "HSE06": 0.65, "PBEsol": 0.66}, "migration_dipole_eV": {"r²SCAN": [5.9, 2.5, 2.5, 1.6, -0.1, 0.1], "HSE06": [5.2, 2.0, 2.3, 1.7, -0.1, 0.1], "PBEsol": [5.9, 2.7, 2.6, 1.6, -0.2, 0.1]}, "migration_volume_Å3": {"r²SCAN": 4.3, "HSE06": 3.8, "PBEsol": 4.4}, "slopes_of_the_barrier": {"meV_per_%_of_biaxial_strain": {"(0 0 1)": {"r²SCAN": -52, "HSE06": -44, "PBEsol": -52}}, "meV_per_%_of_strain_under_uniaxial_stress": {"[1 0 0]": {"r²SCAN": -24, "HSE06": -18, "PBEsol": -24}, "[1 1 0]": {"r²SCAN": -4, "HSE06": -4, "PBEsol": -5}, "[0 1 0]": {"r²SCAN": -1, "HSE06": 0, "PBEsol": -1}}}, "classical_rates_with_an_assumed_prefactor_of_1e13_per_s": {"at_400_°C": {"log10_of_hops_per_s": {"r²SCAN": 8.0, "HSE06": 8.1, "PBEsol": 8.1}, "factor_at_1_GPa_of_pressure": {"r²SCAN": 0.63, "HSE06": 0.66, "PBEsol": 0.62}, "range_of_the_methods_in_decades": 0.2}}}, "agreement_of_the_methods": "Each of the defect's volumes and slopes has 3 methods. Of the 7 that aren't close to zero, they agree on every sign, and their range is a median 14% of the largest size.", "series_in_r²SCAN": {"hydrostatic_pressure": {"volume_change_%": [-1.5, 0.0, 1.5], "pressure_GPa": [1.79, 0.0, -1.68], "lowest_form": {"mean_distance_from_F_to_its_6_nearest_La_Å": [2.778, 2.797, 2.817], "mean_distance_from_an_empty_site_of_O_to_its_neighbours_Å": [2.557, 2.571, 2.584]}, "saddle": {"mean_distance_from_F_to_its_4_nearest_La_Å": [2.526, 2.538, 2.549], "mean_distance_from_an_empty_site_of_O_to_its_neighbours_less_any_that_has_left_its_site_Å": [2.697, 2.712, 2.728]}, "barrier_eV": [0.721, 0.672, 0.627]}, "biaxial_strain_on_(0 0 1)": {"strain_%": [-2.0, -1.0, 0.0, 1.0, 2.0], "stress_GPa": [-5.02, -2.41, 0.0, 2.2, 4.2], "volume_change_per_unit_strain": 0.73, "lowest_form": {"mean_distance_from_F_to_its_6_nearest_La_Å": [2.777, 2.787, 2.797, 2.808, 2.819], "mean_distance_from_an_empty_site_of_O_to_its_neighbours_Å": [2.539, 2.555, 2.571, 2.585, 2.598]}, "saddle": {"mean_distance_from_F_to_its_4_nearest_La_Å": [2.524, 2.53, 2.538, 2.545, 2.553], "mean_distance_from_an_empty_site_of_O_to_its_neighbours_less_any_that_has_left_its_site_Å": [2.692, 2.702, 2.712, 2.722, 2.734]}, "barrier_eV": [0.779, 0.725, 0.672, 0.62, 0.57]}, "uniaxial_stress_along_[1 0 0]_unless_another_is_named": {"strain_%": [-1.0, 0.0, 1.0], "stress_GPa": [-0.89, 0.0, 0.87], "volume_change_per_unit_strain": 0.14, "lowest_form": {"direction": ["[1 0 0]", null, "[1 1 0]"], "mean_distance_from_F_to_its_6_nearest_La_Å": [2.795, 2.797, 2.799], "mean_distance_from_an_empty_site_of_O_to_its_neighbours_Å": [2.567, 2.571, 2.573]}, "saddle": {"direction": ["[0 1 0]", null, "[1 0 0]"], "mean_distance_from_F_to_its_4_nearest_La_Å": [2.54, 2.538, 2.541], "mean_distance_from_an_empty_site_of_O_to_its_neighbours_less_any_that_has_left_its_site_Å": [2.711, 2.712, 2.713]}, "barrier_eV": [0.675, 0.672, 0.651]}}, "run_times": ["r²SCAN relaxation and search for lower states of the perfect supercell, in the DFT code (120 atoms): 177 s on 8 vCPUs (AMD EPYC).", "r²SCAN relaxation and search for lower states, in the DFT code (119 atoms): 218 s on 8 vCPUs (AMD EPYC).", "r²SCAN relaxations and searches for lower states under strain of the perfect supercell, in the DFT code, 5 runs (120 atoms): 315 to 698 s each on 8 vCPUs (AMD EPYC).", "r²SCAN relaxations and searches for lower states under strain, in the DFT code (119 atoms): 2,019 s on 8 vCPUs (AMD EPYC).", "r²SCAN saddle search and search for lower states, in the DFT code (119 atoms): 2,063 s on 8 vCPUs (Intel Xeon).", "r²SCAN saddle searches and searches for lower states under strain, in the DFT code (119 atoms): 1,658 s on 8 vCPUs (AMD EPYC).", "HSE06 relaxation and search for lower states of the perfect supercell, in the DFT code (120 atoms): 48 s on one H200.", "HSE06 relaxation and search for lower states, in the DFT code (119 atoms): 34 s on one H200.", "HSE06 saddle search and search for lower states, in the DFT code (119 atoms): 30 s on one H200.", "PBEsol relaxation and search for lower states of the perfect supercell, in the DFT code (120 atoms): 154 s on 8 vCPUs (AMD EPYC).", "PBEsol relaxation and search for lower states, in the DFT code (119 atoms): 132 s on 8 vCPUs (AMD EPYC).", "PBEsol saddle search and search for lower states, in the DFT code (119 atoms): 392 s on 8 vCPUs (Intel Xeon)."]}